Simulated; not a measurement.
{"formula": "Sr2YPd3Sb4", "space_group": "P-4m2", "property": "optical response and colour of a metal", "method": {"name": "r²SCAN+rVV10", "program": "dft", "known_error": "In our tests on 21 metals, its reflectance near 633 nm missed the measured one by 4 percentage points in the median, but by 19 to 28 in copper, TiN and AuAl₂, and in an earlier test by 38 in VN."}, "notes": ["The spectrum is that of independent particles, without local fields or spin–orbit coupling. The free electrons' damping isn't calculated, but taken as 0.1 eV. The transitions between bands are smeared by 0.1 eV, and their lifetimes, which would smooth peaks and dips, are left out.", "A reflectance is a flat surface's at normal incidence, and the colour is that of its mirror reflection in daylight. They and ε are means over polarisations. The film is free-standing and has that mean ε, and the sunlight is AM1.5G. The sphere is far smaller than the wavelength, and a value for a range is a mean over photon energy. The dip is the lowest clear local minimum from 390 to 750 nm, and its place is only rough.", "The lowest plasmon is taken as the first energy at which ε₁ rises through zero with an ε₂ under 2, or under 5 if that zero is sharp. The strongest peak of energy loss can lie far higher. Over 8 eV ε₁ often grazes zero, so the plasmon can be many eV wide, and another zero could have counted. Its energy hasn't been tested against measurement."], "values": {"unscreened_plasma_energy_of_free_electrons_eV": 3.3, "least_unscreened_plasma_energy_over_polarisations_eV": 1.18, "polarisation_of_plasmon_and_onset": "across c", "lowest_plasmon_eV": 13.09, "interband_onset_eV": null, "reflectance_percent": {"450 nm": 41, "550 nm": 35, "633 nm": 34, "650 nm": 34}, "permittivity_at_633_nm": {"ε1": 5.9, "ε2": 8.7}, "dip_in_reflectance": {"wavelength_nm": 630, "reflectance_percent": 34}, "interband_ε2": {"0.5 eV": 20, "0.75 eV": 11, "1 eV": 12, "1.25 eV": 11, "1.5 eV": 9.1, "2 eV": 8.6, "3 eV": 10, "5 eV": 8.2}, "colour_CIELAB": {"L*": 66, "a*": 0, "b*": -6, "C*": 6}, "sunlight_absorbed_by_an_opaque_piece_percent": 55, "daylight_through_a_10_nm_film_percent": 40, "width_of_hyperbolic_range_eV": 0.07, "absorption_of_a_small_sphere_in_water_um2_per_um3": {"400 to 700 nm": 14, "700 to 1350 nm": 11}, "mean_interband_ε2_from_800_to_2500_nm": 12}, "structure": {"cell": {"a": 4.58, "c": 11.986}, "sites": [["Sr", "2g", 0, 0.5, 0.2669], ["Y", "1a", 0, 0, 0], ["Pd", "1b", 0.5, 0.5, 0], ["Pd", "2g", 0, 0.5, 0.6203], ["Sb", "1c", 0.5, 0.5, 0.5], ["Sb", "1d", 0, 0, 0.5], ["Sb", "2g", 0, 0.5, 0.8451]], "relaxed_in": "r²SCAN+rVV10", "starting_structure": "a calculated one from the Alexandria database"}, "ground_state": {"method": "r²SCAN+rVV10", "program": "dft", "energy_above_hull_meV_per_atom": 97, "magnetic_order": "none"}, "notes_on_the_results": {"notes": ["The free electrons' plasma energy is 3.30 eV (4.0 across c and 1.2 along c). The plasmon is given for light polarised across c, where the crystal conducts best. That polarisation's ε₁ first rises through zero at 1.57 eV, but with an ε₂ of 7.9 that is too damped to count as a plasmon. The lowest zero that is sharp, or has little loss, is the plasmon at 13.09 eV.", "Up to 8 eV, the mean ε₂ of the transitions between bands has a local peak of 12 at 2.7 eV. For light polarised across c, the ε₂ of the transitions between bands is already over 1 at 0.3 eV, the lowest energy that is looked at, so no onset is given. A clear window, in which it stays under 1 just above the plasmon, is looked for only where the plasmon lies under 5 eV.", "At 633 nm, depending on the polarisation, it reflects 31% across c and 39% along c, a contrast of 8 points.", "Between 0.5 and 5 eV, a small sphere of it in water absorbs with its most prominent peak at 1.59 eV, where its cross-section for each volume is 14 μm² per μm³ and ε is 0.18 + 7.8i for the polarisation that absorbs most. By 5 eV that cross-section has risen further, to 60. The sphere's plasmon needs ε₁ near −3.5 and a small ε₂.", "From 0.83 eV to 0.90 eV the crystal is hyperbolic: ε₁ is negative for one polarisation and positive for another, and in both larger in size than ε₂. The loss matters least at 0.87 eV, where ε is −15 + 14i across c and 12 + 11i along c. Its lower end is set by the positive ε₁, and just beyond it ε is 11 + 11i along c. Its upper end is set by the negative ε₁, and just beyond it ε is −13 + 14i across c."]}, "run_times": {"this_property": ["r²SCAN+rVV10 single point with independent-particle optics (10 atoms, 256 k-points, 128-point k-mesh for the optics, 173 bands, k·p interpolation between the k-points): 4.3 min on 4 vCPUs (Intel Xeon)."]}}